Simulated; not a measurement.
{"formula": "RhGaAl", "space_group": "I4mm", "property": "orbital make-up of the electronic states", "method": {"name": "r²SCAN, with Löwdin's projections of the states", "program": "our DFT code", "known_error": "In our tests on 61 crystals, our DFT code and VASP agreed within 0.05 eV on a centre and 1 point on a share nine times in ten, but another choice of orbitals often changes a share by 10 to 60% of itself, and typically moves a centre by 0.1 eV, or by 0.3 for an early metal's d and 0.7 for a metal's p."}, "notes": ["Our DFT code projects the states on free atoms' orbitals, made orthogonal by Löwdin's method, and our own script averages over energy, so counts and shares are approximate.", "A shell's centre is the mean energy of the middle 80% of its filled states, over all its element's atoms, and its marks are the means around their 10% and 90% points. Its count includes its share of the bonds, so a formally empty shell has one too.", "Energies are from the Fermi level, and states are counted down to −12 eV, or −17 for Ga 4s, Ga 4p and Al 3p. A shell may have gaps between its marks, so its centre is a mean and needn't be a level. Weight in a distant band can pull a mark far out, and the centre too.", "Densities of states are of both spins, and are converged to about 5%, except beside narrow peaks and in dips. Those at the Fermi level are averaged over about 0.1 eV, so beside a steep edge they take in its tail.", "The rest of the states lies in shells that aren't named, such as most elements' outer s, or in no orbital, as between the atoms. Most metals' empty p shells aren't projected on, so their neighbours' counts and shares take in part of that weight."], "values": {"filled_shells": {"Rh 4d": {"electrons_per_atom": 8.4, "centre_eV": -3.07, "lower_mark_eV": -5.4, "upper_mark_eV": -1.2}, "Ga 4s": {"electrons_per_atom": 1.0, "centre_eV": -7.28, "lower_mark_eV": -10.5, "upper_mark_eV": -2.0}, "Ga 4p": {"electrons_per_atom": 2.2, "centre_eV": -4.34, "lower_mark_eV": -8.6, "upper_mark_eV": -1.0}, "Al 3p": {"electrons_per_atom": 2.0, "centre_eV": -4.68, "lower_mark_eV": -9.3, "upper_mark_eV": -1.1}}, "states_at_the_fermi_level_per_eV_per_atom": 0.28, "mean_states_per_eV_per_atom_in_ranges_from_the_fermi_level": {"−1.5 to 0 eV": 0.39, "−0.3 to 0 eV": 0.36, "0 to 0.3 eV": 0.24, "0 to 1.5 eV": 0.23}, "shares_at_the_fermi_level_percent": {"Rh 4d": 57, "Ga 4p": 19, "Al 3p": 16, "Ga 4s": 3, "the rest": 5}, "states_at_the_fermi_level_per_eV_per_atom_of_its_element": {"Rh 4d": 0.48, "Ga 4s": 0.027, "Ga 4p": 0.16, "Al 3p": 0.13}}, "structure": {"cell": {"a": 3.208, "c": 8.157}, "sites": [["Rh", "2a", 0, 0, 0], ["Ga", "2a", 0, 0, 0.3352], ["Al", "2a", 0, 0, 0.659]], "relaxed_in": "r²SCAN", "starting_structure": "a calculated one from the Alexandria database"}, "ground_state": {"method": "r²SCAN", "program": "our DFT code", "energy_above_hull_meV_per_atom": 87, "magnetic_order": "none"}, "notes_on_the_results": {"notes": ["Within 1.5 eV of the Fermi level the density of states, per eV and atom and averaged over about 0.1 eV, is highest (0.68) at −0.45 eV. It stays above half of that from −0.68 to −0.12 eV. Within 1.5 eV of the Fermi level it is lowest (0.17) at +0.60 eV."]}, "run_times": {"this_property": ["Our DFT code, r²SCAN single point with density of states (3 atoms, 12×12×12 k-mesh, 22×22×22 k-mesh for the density of states): 60 s on 4 vCPUs (Intel Xeon)."]}}